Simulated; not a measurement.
{"formula": "Nb4Fe3Si5", "space_group": "Amm2", "property": "orbital make-up of the electronic states", "method": {"name": "r²SCAN, with Löwdin's projections of the states", "program": "our DFT code", "known_error": "In our tests on 61 crystals, our DFT code and VASP agreed within 0.05 eV on a centre and 1 point on a share nine times in ten, but another choice of orbitals often changes a share by 10 to 60% of itself, and typically moves a centre by 0.1 eV, or by 0.3 for an early metal's d and 0.7 for a metal's p."}, "notes": ["Our DFT code projects the states on free atoms' orbitals, made orthogonal by Löwdin's method, and our own script averages over energy, so counts and shares are approximate.", "A shell's centre is the mean energy of the middle 80% of its filled states, over all its element's atoms, and its marks are the means around their 10% and 90% points. Its count includes its share of the bonds, so a formally empty shell has one too.", "Energies are from the Fermi level, and states are counted down to −12 eV, or −17 for Nb 4d and Si 3p. A shell may have gaps between its marks, so its centre is a mean and needn't be a level. Weight in a distant band can pull a mark far out, and the centre too.", "Densities of states are of both spins, and are converged to about 5%, except beside narrow peaks and in dips. Those at the Fermi level are averaged over about 0.1 eV, so beside a steep edge they take in its tail.", "The rest of the states lies in shells that aren't named, such as most elements' outer s, or in no orbital, as between the atoms. Most metals' empty p shells aren't projected on, so their neighbours' counts and shares take in part of that weight.", "The remaining notes are on the crystal's structure and ground state.", "r²SCAN puts the magnetic metals Cr, Fe and Co too low in energy beside many of their compounds, so one that has been made can seem unstable, most of all where that element is among its competing phases.", "r²SCAN can give a metal moments that are too large, or that the real one lacks, and can choose the wrong order."], "values": {"filled_shells": {"Nb 4d": {"electrons_per_atom": 4.4, "centre_eV": -2.61, "lower_mark_eV": -6.4, "upper_mark_eV": -0.7}, "Fe 3d": {"electrons_per_atom": 6.9, "centre_eV": -2.54, "lower_mark_eV": -4.7, "upper_mark_eV": -0.8}, "Si 3p": {"electrons_per_atom": 2.9, "centre_eV": -4.94, "lower_mark_eV": -9.4, "upper_mark_eV": -1.9}}, "states_at_the_fermi_level_per_eV_per_atom": 0.4, "mean_states_per_eV_per_atom_in_ranges_from_the_fermi_level": {"−1.5 to 0 eV": 0.73, "−0.3 to 0 eV": 0.44, "0 to 0.3 eV": 0.49, "0 to 1.5 eV": 0.53}, "shares_at_the_fermi_level_percent": {"Fe 3d": 46, "Nb 4d": 39, "Si 3p": 7, "the rest": 8}, "states_at_the_fermi_level_per_eV_per_atom_of_its_element": {"Nb 4d": 0.47, "Fe 3d": 0.74, "Si 3p": 0.072}}, "structure": {"cell": {"a": 7.651, "b": 4.963, "c": 8.429}, "sites": [["Nb", "4c", 0.1862, 0, 0], ["Nb", "4c", 0.3192, 0, 0.3347], ["Fe", "2a", 0, 0, 0.5027], ["Fe", "4c", 0.2539, 0, 0.6699], ["Si", "2b", 0.5, 0, 0.8368], ["Si", "4d", 0, 0.2467, 0.2536], ["Si", "4e", 0.5, 0.2466, 0.0841]], "relaxed_in": "r²SCAN", "starting_structure": "a calculated one from the Alexandria database"}, "ground_state": {"method": "r²SCAN", "program": "our DFT code", "energy_above_hull_meV_per_atom": 46, "magnetic_order": "antiferromagnetic"}, "notes_on_the_results": {"notes": ["Within 1.5 eV of the Fermi level the density of states, per eV and atom and averaged over about 0.1 eV, is highest (1.08) at −1.15 eV. Within 1.5 eV of the Fermi level it is lowest (0.39) at +0.40 eV."]}, "run_times": {"this_property": ["Our DFT code, r²SCAN single point with density of states (24 atoms, 192 k-points, 1,125-point k-mesh for the density of states, spin-polarised): 3.8 min on 16 vCPUs (Intel Xeon)."]}}